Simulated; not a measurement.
{"formula": "Ca2V(HPO4)2(PO4)·H2O", "space_group": "C2/c", "property": "surface energy and band edges", "of": {"face": "(0 1 0)", "termination": "2 H, with O (out of PO) at 0.56 Å, 2 Ca at 2.25 Å, 2 O at 2.86 Å, 2 O at 3.05 Å, P (out of PO) at 3.72 Å and 2 O at 4.35 Å beneath it as cut"}, "method": {"name": "r²SCAN+U (U = 1 eV on V) on a slab", "program": "dft"}, "notes": ["The cut isn't flat, but goes round some atoms.", "The cut breaks 19.1 Ca–O (2.26 to 2.72 Å) bonds per nm², besides 6.4 H···O (2.02 Å) hydrogen bonds, for the two new faces together.", "In the slab, the orbitals that have a U started from the crystal's own filling. The free atoms were slightly shaken. The outer ions' other fillings weren't searched, and one may lie lower.", "The slab is bare and stoichiometric. A learned potential (PET-OMat) chose its cut and starting positions, from which r²SCAN+U relaxed it.", "The remaining notes are on the crystal's structure and ground state.", "In our tests on oxides, the gap in r²SCAN with a U missed measured ones by 0.5 eV on average, and was about as often too wide as too narrow.", "r²SCAN+U can choose the wrong magnetic order, or give one to a crystal that really has none."], "caution": "Some of these results are doubtful; see the notes after them.", "structure": {"cell": {"a": 7.499, "b": 15.507, "c": 9.109, "beta": 113.15}, "sites": [["Ca", "8f", 0.2277, 0.0089, 0.937], ["V", "4c", 0.25, 0.25, 0], ["H", "8f", 0.0785, 0.1362, 0.2115], ["H", "8f", 0.1156, 0.3052, 0.4521], ["P", "4e", 0, 0.6035, 0.25], ["P", "8f", 0.1714, 0.1515, 0.6507], ["O", "4e", 0, 0.0998, 0.25], ["O", "8f", 0.0396, 0.2238, 0.5524], ["O", "8f", 0.0357, 0.452, 0.6272], ["O", "8f", 0.0874, 0.0606, 0.6194], ["O", "8f", 0.1571, 0.3558, 0.4083], ["O", "8f", 0.1869, 0.3433, 0.8416], ["O", "8f", 0.2524, 0.334, 0.1683]], "relaxed_in": "r²SCAN+U (U = 1 eV on V)", "starting_structure": "a measured one from the Crystallography Open Database", "slab": {"atoms": 92, "thickness_A": 15.5, "surface_cell": {"a": 7.5, "b": 9.11, "gamma": 66.9}}}, "values": {"surface_energy_J_per_m2": null, "ionisation_energy_eV": null, "electron_affinity_eV": null}, "ground_state": {"method": "r²SCAN+U", "program": "dft", "energy_above_hull_meV_per_atom": 6, "magnetic_order": "ferromagnetic", "kind_of_order_is_decided_in_this_method": false}, "notes_on_the_results": {"notes": ["The slab, or the cell that it's set against, may not have kept the crystal's state of spins and orbitals. So its figures are unreliable, and none is given as a value.", "The remaining notes are on the crystal's structure and ground state.", "The magnetic order is undecided, since the lowest states are too close to rank with confidence."], "on_the_method": {"known_error": "None applies, since it gives no value."}}, "run_times": {"this_property": ["The learned potential PET-OMat, first guess at the structure, which DFT may not use (46 atoms): 19 s on 4 vCPUs (AMD EPYC).", "The learned potential PET-OMat, screening and relaxations of candidate slabs, 6 runs: from 10 s (at most 96 atoms) to 16 min (at most 200 atoms, 7 faces) on 16 vCPUs, summing to 44 min.", "r²SCAN+U relaxation in a fixed cell, 8 runs (spin-polarised): from 59 s (46 atoms, 36 k-points, 7 steps) to 16 min (230 atoms, 3 k-points, cell with vacuum, 14 steps) on 16 vCPUs, summing to 36 min.", "r²SCAN+U single point, 12 runs (spin-polarised): from 14 s (46 atoms, 36 k-points) to 14 min (138 atoms, 40 k-points, cell with vacuum) on 16 vCPUs, summing to 44 min.", "r²SCAN+U single point with band energies, 2 runs (spin-polarised): 17 s (46 atoms, 20 k-points, bands at 1 k-point) and 15 min (230 atoms, 6 k-points, bands at 17 k-points, cell with vacuum) on 16 vCPUs.", "HSE06 single point (46 atoms, 20 k-points, spin-polarised): 73 s on 16 vCPUs (AMD EPYC).", "Together these used 38 vCPU-hours.", "These runs were for 5 cuts of its faces together."]}}